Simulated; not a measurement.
{"formula": "Zn2NiWO6", "space_group": "P2_1/c", "property": "band gap", "method": {"name": "HSE06, without phonons or spin–orbit coupling, but for the values that name the coupling", "program": "dft", "known_error": "In our tests on 44 magnetic insulators of 3d metals, HSE06 missed the measured gap, mostly an edge of absorption, by 0.7 eV on average, and was usually too wide."}, "notes": ["Whether the gap is direct is judged in the zone of the magnetic cell, which is twice as large as the crystal's primitive cell and folds its bands.", "Excitations within a partly filled d shell can absorb light far below this gap.", "That is with the moments along c, and is only an estimate, since a magnet's band edges may be other states in the two methods.", "The remaining notes are on the crystal's structure and ground state.", "r²SCAN+U can choose the wrong magnetic order, or give one to a crystal that really has none."], "values": {"band_gap_eV": 3.6, "gap_type": "indirect", "least_direct_gap_eV": 3.67, "band_gap_with_spin_orbit_eV": 3.52, "sizes_of_the_largest_moments_within_atomic_spheres_μB": {"Ni": 1.71}}, "structure": {"cell": {"a": 5.164, "b": 5.19, "c": 9.149, "beta": 123.45}, "sites": [["Zn", "4e", 0.2331, 0.0324, 0.7426], ["Ni", "2a", 0, 0, 0], ["W", "2d", 0.5, 0, 0.5], ["O", "4e", 0.1456, 0.0846, 0.2624], ["O", "4e", 0.236, 0.6687, 0.0545], ["O", "4e", 0.4218, 0.1869, 0.0777]], "relaxed_in": "r²SCAN+U (U = 2.4 eV on Ni and 3 eV on W)", "starting_structure": "a calculated one from the Materials Project"}, "ground_state": {"method": "r²SCAN+U", "program": "dft", "energy_above_hull_meV_per_atom": 87, "band_gap_eV": 2.75, "band_gap_with_spin_orbit_eV": 2.67, "magnetic_order": "antiferromagnetic"}, "notes_on_the_results": {"notes": ["The gap with spin–orbit coupling is HSE06's, less the 0.08 eV that the coupling takes from the gap in r²SCAN+U on this structure."]}, "run_times": {"this_property": ["HSE06 single point with band energies (40 atoms, 16 k-points, bands at 1 k-point, spin-polarised): 88 s on 16 vCPUs (AMD EPYC)."]}}